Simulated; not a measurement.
{"conductor": "Rh (fcc)", "boundary": "Σ65 (810)[001] symmetric tilt boundary", "disorientation_deg": 14.2, "series": ["The resistance of grain boundaries in Rh (fcc): symmetric tilt about [001]", "The resistance of the Σ65 (810)[001] symmetric tilt boundary in cubic conductors"], "method": "Landauer transmission at zero bias between two semi-infinite perfect crystals, from plane-wave PAW DFT in our DFT code, in r²SCAN, PBEsol and LAK (the meta-GGA of Lebeda, Aschebrock and Kümmel), all on one structure. The junction's potential comes from a slab of 233 atoms, with about 15 Å or more of each crystal, k-points that span 38 Å or more, a Gaussian smearing of 0.1 eV and no search for lower electronic states. Each crystal's potential comes from a bulk run of its own. The plane waves fade out smoothly around 450 eV in r²SCAN, 360 eV in PBEsol and 570 eV in LAK. The conductance per area, G, is averaged over the electrons' energies at 300 K, with the atoms at rest, and is summed over 256 inequivalent k-points in r²SCAN, which the program refined. With G₁ and G₂ the perfect crystals' ballistic conductances, the specific resistance is 1/G − (1/G₁ + 1/G₂)/2, a formula that takes the arriving electrons' directions to be randomised. 1 fΩ m² is 10⁻¹⁵ Ω m². In r²SCAN, PBEsol and LAK we left out the program's second self-consistent run, at 300 K and on refined k-points.", "structure_found_by": "The clean boundary is flat, ordered and at 0 K. 724 trials on interatomic potentials, ranked by the learned potential PET-MAD, proposed its forms. r²SCAN relaxed the best in a periodic bicrystal, whose boundaries are about 13 Å apart, and this is the lowest that ended soundly, or the simplest that ties with it. It was then set between two perfect crystals at r²SCAN's lattice, which were held at the offset of that bicrystal's grains, and r²SCAN relaxed the 25 Å between them again, in a slab with about 7 Å or more of each.", "tests": "On 15 ordered grain boundaries in 11 conductors, 25 Å of each crystal in the slab changed the resistance by at most 0.5%. Relaxing a region about 10 Å thicker around each of those boundaries changed its resistance by at most 2%. As a second code, SIESTA with TBtrans repeated 200 of our smaller ordered boundaries in PBEsol, on the same structures and by the same formula. Of those, 95 had a guest, and 183 were drawn at random. It gave no result on 2 more. Our DFT code's whole resistance differed from SIESTA's by a median 1.3%, and by at most 20%.", "lab_check": "This method missed its lab check. As a share of what measured polycrystals show for each boundary crossed, which is itself uncertain by up to twofold, the median resistance of clean coincidence boundaries was about 90% in Al, 20% in Cu and 20% in Ni. Against less certain measurements it was about 50% in Au and 80% in Mo. Aluminium's coherent twin resisted 9 times as much as in its one measurement, in each of two programs. Earlier studies by this method missed too, as real boundaries in bulk metals resisted more than the calculated ones.", "results": {"r²SCAN": {"specific_resistance_fOhm_m2": 0.231, "conductance_per_fOhm_m2": 1.532, "perfect_crystal's_ballistic_conductance_per_fOhm_m2": 2.37, "percent_of_channels_reflected": 35.5, "program's_estimate_of_the_k_sum's_error_in_the_conductance_percent": 0.9}, "PBEsol": {"specific_resistance_fOhm_m2": 0.237, "conductance_per_fOhm_m2": 1.514, "perfect_crystal's_ballistic_conductance_per_fOhm_m2": 2.36, "percent_of_channels_reflected": 35.8, "program's_estimate_of_the_k_sum's_error_in_the_conductance_percent": 0.9}, "LAK": {"specific_resistance_fOhm_m2": 0.224, "conductance_per_fOhm_m2": 1.559, "perfect_crystal's_ballistic_conductance_per_fOhm_m2": 2.4, "percent_of_channels_reflected": 35.0, "program's_estimate_of_the_k_sum's_error_in_the_conductance_percent": 0.9}}, "range_across_methods_as_percent_of_their_mean": 5.3, "resistivity_that_one_such_boundary_across_a_line_every_10_nm_would_add_uOhm_cm": {"r²SCAN": 2.31, "PBEsol": 2.37, "LAK": 2.24}, "copper_calculated_likewise": {"boundary": "Σ65 (810)[001] symmetric tilt boundary", "specific_resistance_fOhm_m2": {"r²SCAN": 0.0782, "PBEsol": 0.0771, "LAK": 0.081}, "this_boundary's_over_that": {"r²SCAN": 3.0, "PBEsol": 3.1, "LAK": 2.8}}, "the_boundary": {"about": "In r²SCAN, for the clean boundary in the periodic bicrystal. A bond joins atoms within 3.24 Å. An atom is disturbed if its neighbours lie, as a root mean square, over a tenth of the shortest bond from their places in either grain.", "lattice_constants_A": [3.801, 3.801, 3.801], "energy_J_m2": 1.513, "excess_volume_A3_per_A2": 0.27, "repeat's_area_A2": 58.2, "the_boundary's_plane_is": "no mirror or glide plane", "disturbed_atoms_per_nm2": 25.8, "net_bonds_missing_per_nm2": 15.5, "shortest_distances_A": {"bicrystal": {"Rh–Rh": 2.31}, "bulk": {"Rh–Rh": 2.69}}}, "its_electrons": {"method": "r²SCAN", "percent_reflected_at_0.15_eV_below_the_Fermi_level_at_it_and_0.15_eV_above": [36, 36, 36], "least_and_most_Bader_charge_e": {"between_the_crystals": {"Rh": [-0.03, 0.01]}, "in_the_lower_crystal": {"Rh": 0.0}}}, "structure": {"repeat_in_the_plane_A": [[3.8006, 0.0, 0.0], [1.9003, 15.3208, 0.0]], "lower_crystal": {"fills_the_heights_below_A": 0.757, "vectors_A": [[-3.8006, 0.0, 0.0], [-1.9003, -15.3208, 0.0], [-1.9003, -1.8856, 0.2357]], "atoms_A": [["Rh", 2.85, 7.671, 6.532]]}, "atoms_between_A": [["Rh", 0.95, 6.962, 0.882], ["Rh", 2.85, 5.079, 1.12], ["Rh", 0.95, 3.197, 1.349], ["Rh", 2.85, 1.313, 1.581], ["Rh", 2.85, 14.747, 1.813], ["Rh", 4.751, 12.857, 2.048], ["Rh", 2.85, 10.964, 2.287], ["Rh", 4.751, 9.075, 2.528], ["Rh", 2.85, 7.19, 2.767], ["Rh", 0.95, 5.309, 3.005], ["Rh", 2.85, 3.432, 3.238], ["Rh", 0.95, 1.555, 3.467], ["Rh", 4.751, 14.99, 3.691], ["Rh", 2.85, 13.095, 3.922], ["Rh", 4.751, 11.198, 4.164], ["Rh", 2.85, 9.303, 4.403], ["Rh", 0.95, 7.413, 4.655], ["Rh", 2.85, 5.539, 4.9], ["Rh", 0.95, 3.674, 5.143], ["Rh", 2.85, 1.802, 5.362], ["Rh", 2.85, 15.241, 5.577], ["Rh", 4.751, 13.351, 5.786], ["Rh", 2.85, 11.435, 6.027], ["Rh", 4.751, 9.525, 6.281], ["Rh", 2.85, 7.633, 6.542], ["Rh", 0.95, 5.762, 6.824], ["Rh", 2.85, 3.908, 7.068], ["Rh", 0.95, 2.057, 7.264], ["Rh", 2.85, 0.179, 7.47], ["Rh", 2.85, 13.595, 7.654], ["Rh", 4.751, 11.684, 7.854], ["Rh", 2.85, 9.752, 8.134], ["Rh", 4.751, 7.841, 8.435], ["Rh", 2.85, 5.97, 8.76], ["Rh", 0.95, 4.144, 9.029], ["Rh", 2.85, 2.318, 9.219], ["Rh", 0.95, 0.452, 9.341], ["Rh", 4.751, 13.833, 9.489], ["Rh", 2.85, 11.903, 9.69], ["Rh", 4.751, 10.008, 9.955], ["Rh", 2.85, 8.084, 10.289], ["Rh", 0.95, 6.19, 10.748], ["Rh", 2.85, 4.404, 11.09], ["Rh", 0.95, 2.528, 11.188], ["Rh", 2.85, 0.646, 11.245], ["Rh", 2.85, 14.08, 11.29], ["Rh", 4.751, 12.1, 11.482], ["Rh", 2.85, 10.194, 11.826], ["Rh", 4.751, 8.41, 11.989], ["Rh", 2.85, 6.54, 12.894], ["Rh", 2.85, 12.353, 13.148], ["Rh", 0.95, 4.602, 13.158], ["Rh", 0.95, 0.711, 13.152], ["Rh", 2.85, 2.651, 13.155], ["Rh", 4.751, 14.145, 13.152], ["Rh", 4.751, 8.294, 14.296], ["Rh", 2.85, 10.147, 14.45], ["Rh", 4.751, 12.066, 14.801], ["Rh", 2.85, 14.071, 15.009], ["Rh", 2.85, 0.637, 15.061], ["Rh", 0.95, 2.53, 15.115], ["Rh", 2.85, 4.432, 15.174], ["Rh", 0.95, 6.171, 15.631], ["Rh", 2.85, 8.058, 16.015], ["Rh", 4.751, 9.969, 16.316], ["Rh", 2.85, 11.874, 16.592], ["Rh", 4.751, 13.806, 16.803], ["Rh", 0.95, 0.434, 16.96], ["Rh", 2.85, 2.299, 17.088], ["Rh", 0.95, 4.112, 17.288], ["Rh", 2.85, 5.945, 17.554], ["Rh", 4.751, 7.824, 17.872], ["Rh", 2.85, 9.732, 18.159], ["Rh", 4.751, 11.654, 18.428], ["Rh", 2.85, 13.567, 18.636], ["Rh", 2.85, 0.155, 18.824], ["Rh", 0.95, 2.027, 19.046], ["Rh", 2.85, 3.88, 19.242], ["Rh", 0.95, 5.737, 19.477], ["Rh", 2.85, 7.613, 19.758], ["Rh", 4.751, 9.504, 20.017], ["Rh", 2.85, 11.409, 20.262], ["Rh", 4.751, 13.325, 20.503], ["Rh", 2.85, 15.211, 20.72], ["Rh", 2.85, 1.773, 20.941], ["Rh", 0.95, 3.65, 21.16], ["Rh", 2.85, 5.516, 21.403], ["Rh", 0.95, 7.39, 21.645], ["Rh", 2.85, 9.281, 21.892], ["Rh", 4.751, 11.179, 22.134], ["Rh", 2.85, 13.072, 22.37], ["Rh", 4.751, 14.963, 22.606], ["Rh", 0.95, 1.529, 22.834], ["Rh", 2.85, 3.408, 23.065], ["Rh", 0.95, 5.285, 23.299], ["Rh", 2.85, 7.167, 23.532], ["Rh", 4.751, 9.054, 23.768], ["Rh", 2.85, 10.942, 24.009], ["Rh", 4.751, 12.833, 24.246], ["Rh", 2.85, 14.725, 24.487], ["Rh", 2.85, 1.29, 24.719], ["Rh", 0.95, 3.173, 24.954], ["Rh", 2.85, 5.058, 25.182], ["Rh", 0.95, 6.942, 25.417], ["Rh", 2.85, 8.826, 25.651]], "upper_crystal": {"fills_the_heights_above_A": 25.777, "vectors_A": [[3.8006, 0.0, 0.0], [1.9003, 15.3208, 0.0], [1.9003, 1.8856, 0.2357]], "atoms_A": [["Rh", 2.85, 7.65, 19.766]]}}, "run_times": ["r²SCAN relaxation between two leads, in our DFT code (165 atoms): 1,306 s on 32 vCPUs (Intel Xeon).", "r²SCAN transmission in our DFT code (233 atoms): 402 s on one H100.", "PBEsol transmission in our DFT code (233 atoms): 375 s on one H100.", "LAK transmission in our DFT code (233 atoms): 421 s on one H100."]}